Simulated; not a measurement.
{"step": "Hf(MeCp)N* → Hf(MeCp)* + N*", "abbreviations": {"MeCp": "methylcyclopentadienyl, C6H7"}, "face": "HfN(100)", "about": "Part of a network of reactions for the thermal atomic layer deposition of HfN on itself. The slab was cut from the crystal at rev-vdW-DF2's lattice (a = 4.529 Å), and is 6.9 Å thick, with its lowest 50% of atoms held and Hf and N outermost. In rev-vdW-DF2 it had the lowest surface energy of 6 endings with the film's own formula, of 6 low-index faces that aren't polar, each in its smallest cell. In rev-vdW-DF2's tests of this slab with Cl, CO and an adatom, a finer k-mesh than the energies' moved an energy of adsorption by up to 0.02 eV (1.1%), a wider cell (where the site was the same) by 0.01 eV (0.6%), and more held layers by 0.07 eV (3.0%), where the percentages are of those energies' mean size. Its low work function can bring the program's warning of density in the vacuum, but 7.5 Å more vacuum moved the energies of NH₃, NH₂ and Br by at most 0.001 eV (0.1% of their binding). Vibrations are taken on a rigid slab, so by the reduced mass the stretch of a bond to one of its N, other than H's, can be a quarter or more too low.", "method": "Plane-wave PAW DFT in our DFT code. rev-vdW-DF2 made the structures and vibrations, from starts that learned potentials proposed, and r²SCAN+rVV10, optB88-vdW and RPBE are single points on those structures. optB88-vdW is close kin to rev-vdW-DF2, so their agreement shows little, and RPBE has no dispersion, so it binds large fragments too weakly. A star marks what is adsorbed. Each fragment is alone in its cell on a clean face, where a film that grows is crowded and rough. Energies are electronic, with no zero-point energy unless they say so. The slab is Hf40N40, with its lowest 40 atoms held, in a cell of 1.03 nm² by 25 Å, with a dipole correction. Its k-mesh is 2×2 shifted for structures and 3×3 for energies, which are extrapolated from a Gaussian smearing of 0.2 eV. Each energy had a search for lower electronic states. rev-vdW-DF2's also tested for a magnet, and the other methods have spin only where it found one. Wavenumbers are with the slab held still, so by the reduced mass the stretch of a bond to one of its atoms is too low, by up to about half where that atom is much the lighter. Reactants and products are each at their lowest found, and apart, from runs that aren't among those timed here. Atoms count as bonded within 1.22 times the sum of their covalent radii plus 0.1 Å, and hollows of different stacking aren't told apart.", "search": "The learned potential PET-MAD began 18 scans and 40 guesses with the bonds half made, and refined the lowest, which it also tried at 24 other places. Another learned potential climbed from 32 copies of the lowest tops. DFT tried 3 of the lowest paths, and a lower one may exist. Moves between sites and conformers are taken to be faster than the step. One calculator jumped between all these structures, which is the likely cause of any warning on its trajectory's energy.", "known_errors": ["Against 15 barriers of small molecules on Ru, Rh, Ir and NiAl, derived from measurements (three are those of functionals that match molecular beams, one of them RPBE), the mean absolute error was 0.41 eV (46% of the mean size) in rev-vdW-DF2, 0.50 (55%) in r²SCAN+rVV10, 0.35 (39%) in optB88-vdW and 0.16 (18%) in RPBE. On average rev-vdW-DF2 put the 7 from the gas 0.56 eV (77%) too low, the 5 splittings on the surface 0.29 eV (31%) too low and the 3 recombinations 0.28 eV (22%) too high. In rev-vdW-DF2, 29 differences between them of over 0.2 eV (0.87 on average) were 58% off, and 86% had the right sign. So rev-vdW-DF2 missed our pass mark (0.2 eV and 25%, with differences under 50% off and 85% right in sign). RPBE met it. Trends between faces are barely tested. No measured case had a halogen, a precursor or a large ligand, or was on Mo or a silicide.", "In all 26 whole reactions that were checked against tabulated enthalpies (of metal halides, carbonyls and RuO₄), all four methods put the way from the gaseous precursor to the film too far uphill, by a mean 1.6 to 1.9 eV a molecule (47% to 57% of the mean size). Their spread doesn't show this error, and how it's shared among the steps is unknown.", "A random 162 steps were searched again on PET-MAD alone, about three times as hard and from another seed. In rev-vdW-DF2 its top was over 0.1 eV lower (about 14% of a typical barrier) in 24, and that much higher in 11. Only 10 of the lower ones were converged saddles that lead to the products, and those were at most 0.5 eV lower.", "As a test of the program alone, VASP made r²SCAN+rVV10 single points on the same structures for 1099 steps of smaller fragments without spin. Its barriers differed from our DFT code's by a mean 0.004 eV (0.6% of their mean size), and by at most 0.03."], "outcome": "The top is a saddle that was converged on DFT's forces, with a negative curvature along its mode. DFT relaxations from its two sides gave the structures before and after it. Those could stop at 0.05 eV/Å, so either may be a shelf and no true minimum.", "top_above_the_reactants_eV": {"rev-vdW-DF2": 2.67, "r²SCAN+rVV10": 2.78, "optB88-vdW": 2.65, "RPBE": 2.39, "range": "0.39 eV, 15% of their mean size (0.13 eV without RPBE)"}, "reaction_energy_eV": {"rev-vdW-DF2": 2.49, "r²SCAN+rVV10": 2.38, "optB88-vdW": 2.45, "RPBE": 2.04, "range": "0.45 eV, 19% of their mean size (0.11 eV without RPBE)", "signs": "agree"}, "rates": {"about": "By transition-state theory, at kT/h over the highest in free energy of the top and the two sides, with no tunnelling, diffusion or count of equivalent paths. Where two fragments meet, a constant is per site, and is to be multiplied by both coverages. The adsorbate's atoms vibrate harmonically on a rigid slab, with imaginary modes and those under 50 cm⁻¹ raised to that, which understates the entropy of what is loosely bound.", "°C": [200, 300, 400], "forward": {"rev-vdW-DF2_zero_point_change_to_the_top_eV": 0.0, "rev-vdW-DF2_prefactor_over_the_top_at_300_°C_per_s": "2.9e+12", "log10_rate_constant_per_s": {"rev-vdW-DF2": [-16.1, -11.1, -7.6], "r²SCAN+rVV10": [-17.2, -12.0, -8.3], "optB88-vdW": [-15.8, -10.9, -7.4], "RPBE": [-13.0, -8.6, -5.4], "range": [4.2, 3.4, 2.9], "range_without_RPBE": [1.4, 1.1, 0.9]}}, "backward": {"rev-vdW-DF2_zero_point_change_to_the_top_eV": -0.01, "rev-vdW-DF2_prefactor_over_the_top_at_300_°C_per_s": "2.4e+12", "log10_rate_constant_per_s": {"rev-vdW-DF2": [10.6, 10.9, 11.1], "r²SCAN+rVV10": [8.3, 9.0, 9.5], "optB88-vdW": [10.4, 10.7, 11.0], "RPBE": [8.8, 9.4, 9.9], "range": [2.3, 1.9, 1.6], "range_without_RPBE": [2.3, 1.9, 1.6]}}}, "in_rev-vdW-DF2": {"apart": {"Hf(MeCp)N*": "Hf to 4 Hf and 1 N; C to 1 Hf; N to 1 Hf", "Hf(MeCp)*": "Hf to 4 Hf and 1 N", "N*": "N to 2 Hf"}, "along_the_path": {"before": {"eV_against_the_top_on_the_structures_mesh": -2.63, "parting_Hf1–N15_Å": 1.92, "bonded": "Hf to 4 Hf and 1 N; C to 1 Hf; N to 1 Hf"}, "top": {"eV_against_the_top_on_the_structures_mesh": 0.0, "parting_Hf1–N15_Å": 3.13, "bonded": "Hf to 4 Hf and 1 N; N to 2 Hf"}, "after": {"eV_against_the_top_on_the_structures_mesh": -0.1, "parting_Hf1–N15_Å": 3.83, "bonded": "Hf to 4 Hf and 1 N; N to 2 Hf"}}, "at_the_top": {"bonds_to_the_slab_Å": {"Hf1–N(s)": [2.16], "Hf1–Hf(s)": [3.02, 3.06, 3.25, 3.29], "N15–Hf(s)": [2.0, 2.08]}, "own_bonds_Å": {"Hf1–C6": 2.54, "C2–C6": 1.5, "Hf1–C7": 2.51, "C6–C7": 1.42, "Hf1–C9": 2.48, "C7–C9": 1.42, "Hf1–C11": 2.48, "C9–C11": 1.42, "Hf1–C13": 2.49, "C6–C13": 1.43, "C11–C13": 1.43}, "bader_charge_e": -0.92, "bader_charges_e": {"Hf1": 1.08, "C2": 0.03, "C6": -0.13, "C7": -0.17, "C9": -0.17, "C11": -0.16, "C13": -0.18, "N15": -1.39}, "work_function_eV": {"clean": 2.87, "with_it": 3.54}, "d_band_centre_of_the_bonded_atoms_when_clean_eV": 1.44, "largest_move_of_a_slab_atom_Å": 0.52, "wavenumbers_cm-1": "14 27 38 47 88 119 139 161 267 276 281 321 335 362 588 589 594 622 753 758 812 837 848 920 964 1005 1022 1033 1056 1221 1226 1346 1354 1370 1391 1427 1439 1476 2912 2963 2980 3124 3129 3139 3151", "structure_Å": "Hf1 0.00 0.00 2.12; C2 -2.55 -2.00 3.66; H3 -3.11 -2.22 4.58; H4 -3.26 -1.59 2.93; H5 -2.17 -2.96 3.26; C6 -1.43 -1.04 3.93; C7 -0.08 -1.37 4.22; H8 0.33 -2.38 4.22; C9 0.63 -0.18 4.51; H10 1.68 -0.11 4.78; C11 -0.28 0.91 4.40; H12 -0.04 1.96 4.53; C13 -1.55 0.38 4.03; H14 -2.47 0.95 3.89; N15 0.67 3.01 1.62; Hf(s) 2.20 -1.23 0.00; Hf(s) -0.85 -2.32 0.00; Hf(s) 1.22 1.86 0.07; Hf(s) -1.98 0.78 -0.08; N(s) 0.14 -0.18 -0.03; Hf(s) 0.21 4.56 0.30"}}, "doubts": ["Some of these results are doubtful; see the notes after them."], "notes_on_the_results": {"doubts": ["On a rigid slab the saddle has no imaginary mode, so its lowest one is left out of the rates."]}, "run_times": ["a search for a fragment's poses with the learned potential PET-MAD (95 atoms): 836 s on 16 vCPUs (AMD EPYC).", "a search for a step's saddles with the learned potential PET-MAD (95 atoms): 1,845 s on 16 vCPUs (Intel Xeon).", "rev-vdW-DF2 search for a saddle and its ends in our DFT code, with the learned potential PET-MAD choosing the steps, 2 runs (95 atoms): 1,282 to 1,460 s each on 16 vCPUs (AMD EPYC, Intel Xeon).", "rev-vdW-DF2 relaxation of a slab in our DFT code (80 atoms): 41 s on 16 vCPUs (AMD EPYC).", "rev-vdW-DF2 single point on a slab in our DFT code, with a search for lower electronic states, 3 runs (80 to 95 atoms): 50 to 641 s each on 16 vCPUs (AMD EPYC, Intel Xeon).", "r²SCAN+rVV10 single point on a slab in our DFT code, with a search for lower electronic states, 2 runs (80 to 95 atoms): 185 to 666 s each on 16 vCPUs (AMD EPYC, Intel Xeon).", "optB88-vdW single point on a slab in our DFT code, with a search for lower electronic states, 2 runs (80 to 95 atoms): 68 to 98 s each on 16 vCPUs (AMD EPYC).", "RPBE single point on a slab in our DFT code, with a search for lower electronic states, 2 runs (80 to 95 atoms): 60 to 192 s each on 16 vCPUs (AMD EPYC, Intel Xeon).", "searches for saddles and their ends with a learned potential, and not DFT (95 atoms): 21 s on one shared H100.", "rev-vdW-DF2 force constants of an adsorbate by finite differences in our DFT code, 3 runs (95 atoms): 817 to 1,047 s each on 16 vCPUs (AMD EPYC, Intel Xeon)."]}